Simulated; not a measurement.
{"formula": "KLi3U2Se6", "space_group": "C2/m", "property": "electric field gradients and quadrupole couplings", "method": {"name": "r²SCAN+rVV10", "program": "dft", "known_error": "In our tests on 74 crystals, none a known magnet or with a U, 83 quadrupole couplings lay typically 10% from the measured ones, but small ones can be far off, and in four salts with nearly degenerate d orbitals Fe's Mössbauer splittings were mostly 1.6 to 3 times too large."}, "notes": ["The gradients are for atoms at rest. Vzz is the tensor's principal value of largest size. A coupling is the size of eQVzz/h, for the isotope's tabulated quadrupole moment Q (Stone, IAEA, INDC(NDS)-0833, 2021). A site's number counts its element's sites in the structure's order.", "Spin–orbit coupling is left out, which can move the gradients at and beside U. In our tests it moved some heavy elements' by next to nothing, and Bi's in Bi₂Se₃ by over half.", "The gradients are those of the magnetic state, whose order, uneven filling of the orbitals or slight distortion can give a site a gradient or an asymmetry that the structure's symmetry forbids. Where it makes a site's atoms differ, the largest is given. An NQR line leaves out the hyperfine field of that order, which would split it.", "The remaining notes are on the crystal's structure and ground state.", "A partly filled 5f shell has several states in r²SCAN, and a calculation can end in one that is up to 0.1 eV per atom above the lowest, with another gap and another ranking of the magnetic orders.", "The ground state's moments on uranium are the spins alone, without the orbital moments that spin–orbit coupling brings. The real moments on uranium, and their order, may be quite different, or they may vanish.", "r²SCAN puts the filled 5f levels of uranium too high and the empty ones too low, which can close a gap, and then makes its magnetic order unreliable.", "r²SCAN+rVV10 can give a metal moments that are too large, or that the real one lacks, and can choose the wrong order."], "caution": "Some of these results are doubtful; see the notes after them.", "values": {"sites": {"K": {"Vzz_1e21_V_per_m2": -1.4, "asymmetry": 0.29, "isotope": "39K", "quadrupole_coupling_size_MHz": 2.05, "highest_NQR_line_MHz": 1.04}, "Li1": {"Vzz_1e21_V_per_m2": 0.07, "asymmetry": 0.14, "Vzz_axis": "towards a neighbouring Se", "isotope": "7Li", "quadrupole_coupling_size_MHz": 0.069, "highest_NQR_line_MHz": 0.035}, "Li2": {"Vzz_1e21_V_per_m2": -0.17, "asymmetry": 0.16, "Vzz_axis": "towards a neighbouring Se", "isotope": "7Li", "quadrupole_coupling_size_MHz": 0.16, "highest_NQR_line_MHz": 0.08}, "U": {"Vzz_1e21_V_per_m2": null}, "Se1": {"Vzz_1e21_V_per_m2": -2.55, "asymmetry": 0.12}, "Se2": {"Vzz_1e21_V_per_m2": 1.86, "asymmetry": 0.83}, "Se3": {"Vzz_1e21_V_per_m2": -1.85, "asymmetry": 0.68}}}, "structure": {"cell": {"a": 16.924, "b": 4.181, "c": 8.753, "beta": 99.43}, "sites": [["K", "2a", 0, 0, 0], ["Li", "2c", 0, 0, 0.5], ["Li", "4i", 0.3439, 0, 0.2306], ["U", "4i", 0.3369, 0, 0.6705], ["Se", "4i", 0.166, 0, 0.5657], ["Se", "4i", 0.1879, 0, 0.1281], ["Se", "4i", 0.4984, 0, 0.7195]], "relaxed_in": "r²SCAN+rVV10", "starting_structure": "a calculated one from the Alexandria database"}, "ground_state": {"method": "r²SCAN+rVV10", "program": "dft", "energy_above_hull_meV_per_atom": 74, "magnetic_order": "ferromagnetic", "kind_of_order_is_decided_in_this_method": false}, "notes_on_the_results": {"notes": ["In 10²¹ V/m², Vzz comes out as +7.39 (asymmetry 0.08) at U. That isn't given as a value, since the f shell may be partly filled, and this calculation can't be relied on for which of its orbitals are filled.", "At K, Se1, Se2 and Se3, a coarser mesh of k-points may change the gradient by up to a quarter, or by 0.04 × 10²¹ V/m² where it is small.", "Where the asymmetry is near 1, Vzz's sign and axis say little.", "The remaining notes are on the crystal's structure and ground state.", "The magnetic order is undecided, since the lowest states are too close to rank with confidence.", "Spin–orbit coupling takes the ground state's density of states at the Fermi level from 0.33 to 0.40 per eV per atom."]}, "run_times": {"this_property": ["r²SCAN+rVV10 single point with electric field gradients, 2 runs (12 atoms, spin-polarised): 2.5 min (360 k-points) and 3.9 min (648 k-points) on 16 vCPUs (Intel Xeon)."]}}